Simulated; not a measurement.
{"property": "XPS core-level shifts at a defect", "host": "rutile SnO₂", "formula": "SnO2", "space_group": "P4_2/mnm", "defect": "C on a site of O", "symbol": "C_O(+4)", "charge": 4, "series": ["Core-level shifts of C in rutile SnO₂", "Core-level shifts of the host's atoms around a guest on a site of O in rutile SnO₂"], "method": "Every value is calculated by DFT, and not measured, in the plane-wave PAW program VASP 6.6.1. The cell has 120 sites, on a lattice from r²SCAN in our DFT code, with one mean-value k-point, a cutoff of 410 eV and the PAW files C, O and Sn_d. The start is the lowest state of this charge in an earlier search of many sites, shapes and spins, in r²SCAN and HSE06. Its relaxation is in the meta-GGA r²SCAN, as a closed shell. That state's bonds, charges and core levels are used to choose at most three atoms, within 5.5 Å of the defect. On that structure, r²SCAN, the screened hybrid HSE06 and the GGA PBEsol give each one's binding energy as the difference of two total energies (ΔSCF), without and with a whole core hole. Its electron leaves the cell, the valence electrons relax, and the atoms and the other core electrons are held. The hole has no spin, and there is no spin–orbit coupling. Such an energy holds a constant of the PAW file, so only its shift is given, from a reference in the same supercell. Our own code aligns each cell with the perfect one by its far atoms' core levels, and takes out the potential of a charged defect's images, as Kumagai and Oba's point charges (Phys. Rev. B 89, 195205) in the crystal's calculated static permittivity. Bader charges are from critic2, with the smooth valence density summed in the whole density's basins, so they can differ from all-electron ones. The warm-ups start from neutral atoms' density, which in a charged cell draws a harmless warning from VASP's mixer (BRMIX).", "definitions": "A positive shift is to a higher binding energy. It's that between two peaks of one sample, with one Fermi level, in the limit of few defects. A defect that moves the Fermi level also moves all the peaks together, which isn't counted. A charged defect's own potential is counted, with no screening by free carriers or by a nearby defect of the other sign. The initial-state part is from the Kohn–Sham core level in the ground state, and the screening part is the rest, which is negative where the electrons screen the hole better than at the reference. The final state is the one that an SCF with a closed shell reached, and there are no satellites, widths or intensities. Few atoms lie beside a dilute defect, so a shift doesn't show that its peak could be seen. A small v is a vacancy.", "lab_check": "This method missed its lab check, whose mark was a mean miss of 25%. On 36 shifts of a host's atom with one or two known bonds changed, r²SCAN's mean miss was 0.63 eV, or 56% of the measured shifts' mean size (59% in HSE06 and 52% in PBEsol). Of the 34 that were measured at 0.3 eV or more, it gave 33 the right sign and 1 almost no shift, but it gave the smaller shift of Si–H in silicon the wrong sign. All are lines of O, C, Si, Ge or As, so no metal's line was checked, and none was measured at a lone defect in a bulk crystal. They are of the same bond at a surface, at an interface or in a film, where its strain, screening and charge differ. Our shift was too large in 13 of the 14 where our defect was charged (mostly O–H), and too small in 15 of the 22 where it was neutral. On 6 shifts between two forms of a guest, mostly in heavily doped or implanted samples, r²SCAN's mean miss was 2.55 eV (89%), with every sign right. Most of that miss is from two shifts in SiO₂ between forms of opposite charge, which it made about 2.5 times too large.", "known_error": "In our tests in r²SCAN, a cell about twice as large moved 35 shifts at 16 charged defects by a mean 0.02 eV (1.5% of their mean size) and at most 0.08, and 12 shifts at 6 neutral ones by a mean 0.04 eV (6%) and at most 0.15, at a deep defect in silicon. A cutoff of 600 eV with harder PAW files for the light elements moved 20 shifts by a mean 0.01 eV (0.7%). Like atoms' core levels in the perfect cells differ by up to 0.04 eV, and mostly by under 0.01, so a shift of under 0.1 eV means little. Searching 61 defects again, with three times the random moves, found a lower state at 7 of their 183 stable charges (4%).", "notes": ["In the search for starts, the same atoms had a lower state as another defect, so this one is metastable."], "lines": [{"line": "C 1s", "atom": "C1", "which": "the defect's own C", "neighbours_in_r²SCAN": "3 O at 1.43 to 1.45 Å and 1 Sn at 2.35 Å", "Bader_charge_in_r²SCAN_e": 1.14, "against": "the line of C_O(+2) in the same crystal", "shift_eV": {"r²SCAN": 1.29, "HSE06": 1.02, "PBEsol": 1.41}, "agreement_between_methods": "The three methods agree on the sign. They span 0.39 eV, or 31% of their mean size.", "parts_in_r²SCAN_eV": {"initial_state": 1.58, "screening": -0.29}, "alignment_and_images_included_in_r²SCAN_eV": 0.61, "reference_sites_in_r²SCAN": [{"neighbours": "2 O at 1.28 to 1.31 Å and 1 Sn at 2.10 Å", "Bader_charge_e": 1.3}]}, {"line": "Sn 3d", "atom": "Sn5", "which": "the Sn whose bonds the defect changes most, or one of several such, which is on or near a site of its own, 2.1 Å from the nearest part of the defect", "neighbours_in_r²SCAN": "5 O at 1.99 to 2.36 Å and 1 C at 2.35 Å", "Bader_charge_in_r²SCAN_e": 2.37, "against": "the line of Sn in the perfect crystal", "shift_eV": {"r²SCAN": 1.47, "HSE06": 1.5, "PBEsol": 1.41}, "agreement_between_methods": "The three methods agree on the sign. They span 0.09 eV, or 6% of their mean size.", "parts_in_r²SCAN_eV": {"initial_state": 1.73, "screening": -0.26}, "alignment_and_images_included_in_r²SCAN_eV": 1.2, "reference_sites_in_r²SCAN": [{"neighbours": "6 O at 2.06 to 2.07 Å", "Bader_charge_e": 2.58}]}, {"line": "O 1s", "atom": "O2", "which": "the O whose bonds the defect changes most, or one of several such, which is on or near a site of its own, 1.4 Å from the nearest part of the defect", "neighbours_in_r²SCAN": "1 C at 1.43 Å and 2 Sn at 2.10 to 2.29 Å", "Bader_charge_in_r²SCAN_e": -1.21, "against": "the line of O in the perfect crystal", "shift_eV": {"r²SCAN": 3.23, "HSE06": 3.27, "PBEsol": 3.17}, "agreement_between_methods": "The three methods agree on the sign. They span 0.10 eV, or 3% of their mean size.", "parts_in_r²SCAN_eV": {"initial_state": 3.3, "screening": -0.07}, "alignment_and_images_included_in_r²SCAN_eV": 1.21, "reference_sites_in_r²SCAN": [{"neighbours": "3 Sn at 2.06 to 2.07 Å", "Bader_charge_e": -1.29}]}], "structure_in_r²SCAN": {"shape": "One C lies between the sites, with 3 O at 1.43 to 1.45 Å and 1 Sn at 2.35 Å. A 3-fold site of O is empty, 1.83 Å from the C. Of the host's other atoms, these have drawn apart: O–Sn from 2.07 to 2.76 Å.", "largest_force_eV_per_Å": 0.03, "triplet_above_the_closed_shell_at_this_structure_and_k_point_eV": 2.36, "nearest_and_most_shifted_atoms": {"columns": "atom, x, y and z (Å from the defect's middle), Bader charge (e), and initial-state shift (eV; C 1s, O 1s and Sn 3d) from its own site in the perfect crystal, or for one of the defect's own atoms from its reference", "rows": ["C1 0.774 0.343 -0.350 +1.14 +1.58", "O2 -0.054 1.344 -0.939 -1.21 +3.30", "O3 1.788 1.165 0.248 -1.21 +3.31", "O4 1.514 -0.482 -1.289 -1.20 +2.99", "Sn5 0.721 -1.860 0.458 +2.37 +1.73", "Sn6 -1.805 0.660 2.079 +2.48 +1.75", "Sn7 -1.947 0.551 -1.388 +2.50 +1.95", "O8 -2.518 1.409 0.333 -1.24 +1.98", "Sn9 3.313 0.626 -1.353 +2.54 +1.61", "O10 -0.246 -2.568 -1.196 -1.25 +1.67", "Sn11 0.625 3.053 0.424 +2.54 +1.85", "O12 1.695 -0.943 2.025 -1.27 +1.22", "O13 -3.087 -0.908 1.924 -1.26 +1.35", "O14 -0.309 -2.630 1.996 -1.26 +1.48", "O15 -0.254 1.988 1.941 -1.25 +1.54", "O16 -3.163 -0.970 -1.230 -1.27 +1.53", "O17 1.568 3.748 -1.212 -1.24 +1.74"]}, "references": {"C_O(+2)": "One C lies between the sites, with 2 O at 1.28 to 1.31 Å and 1 Sn at 2.10 Å. A 3-fold site of O is empty, 2.97 Å from the C. Of the host's other atoms, these have drawn together: Sn–Sn from 3.73 to 2.94 Å. Of the host's other atoms, these have drawn apart: O–Sn from 2.07 to 2.90 Å and O–Sn from 2.06 to 2.98 Å."}, "primitive_cell_Å": ["0.0000 0.0000 3.2007", "4.7596 0.0000 0.0000", "0.0000 4.7596 0.0000"], "supercell_matrix": [[-2, 2, -1], [2, -1, -2], [-2, -2, 1]], "nearest_image_Å": 12.4}, "run_times": ["r²SCAN relaxation in VASP, with core levels and a triplet's single point, 2 runs (120 atoms): 1,204 to 2,408 s each on 16 vCPUs (AMD EPYC).", "r²SCAN relaxation of the perfect cell in VASP, with core levels (120 atoms): 275 s on 16 vCPUs (AMD EPYC).", "r²SCAN single point in VASP, and its Bader charges in critic2, 3 runs (120 atoms): 158 to 353 s each on 16 vCPUs (AMD EPYC).", "r²SCAN single points without a core hole and with each, in VASP, from a semilocal warm-up, 4 runs (120 atoms): 376 to 1,649 s each on 16 vCPUs (AMD EPYC).", "HSE06 single point without a core hole, in VASP, from a semilocal warm-up, 3 runs (120 atoms): 693 to 1,071 s each on 16 vCPUs (AMD EPYC).", "HSE06 single point with a core hole, in VASP, from a semilocal warm-up, 6 runs (120 atoms): 916 to 1,626 s each on 16 vCPUs (AMD EPYC, Intel Xeon).", "PBEsol single points without a core hole and with each, in VASP, from a semilocal warm-up, 4 runs (120 atoms): 220 to 452 s each on 16 vCPUs (AMD EPYC).", "PBEsol single point without a core hole, in VASP, from a semilocal warm-up (120 atoms): 95 s on 16 vCPUs (Intel Xeon)."]}